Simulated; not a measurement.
{"film": "amorphous Ga–Zn oxide (Ga:Zn = 1:2)", "defect": "one added H", "series": "Added H atoms in amorphous Ga–Zn oxide (Ga:Zn = 1:2), from site to site", "method": "Plane-wave PAW DFT in our DFT code, at the one k-point (¼, ¼, ¼) and at the film's own fixed lattice. r²SCAN found the structures, with the middle of a smooth cutoff at 330 eV in the searches and then at 540 eV. HSE06, DD-PBE0 and HISS are single points at those structures, at 510 eV. DD-PBE0 has 1/ε∞ = 0.302 of exact exchange, by the film's calculated ε∞, and HISS is a double range-separated hybrid. An even number of electrons was relaxed without spin, and then tested for a lower magnetic state in r²SCAN, but in the hybrids only at saddles with a narrow gap. \"HSE06, relaxed\" is no single point, but has each structure converged again in HSE06. At each charge DFT relaxed starting structures about the site, and for a full shell that stayed there a learned potential proposed more. The lowest form at the site was taken, which needn't be the lowest in the cell. Where hops were searched, it then settled, step by step, into any lower minimum that it reaches with its electrons kept, either over less than 0.2 eV or, if that minimum is no hop away, by a way no higher than its lowest hop. Values are for the settled form unless they say otherwise. H was searched throughout one sphere, of radius 3.5 Å about an O, so its forms lie at different places. At +1 it's a hydroxyl. At −1 it was searched as H⁻ on metal, and separately as a hydroxyl beside two electrons that metals trap within 4.2 Å of the H, and a level takes the lower of those in each method unless it says otherwise. That second search mostly began by drawing two metals together as the O between them made way. It had no learned potential, hops or settling, so how fast its form arises is unknown, and charge 0 wasn't started from it. A hop moves an O or H by over 1.5 Å to another site, or changes what an H is bonded to. It keeps any trapped electrons at every minimum and saddle on its way, and in r²SCAN has a barrier back of at least 0.15 eV. Its barrier is r²SCAN's highest saddle over the start, with no zero-point energy or correction for images. Where it has several, those within 0.1 eV of that one were tested too, and some lower ones, as where its prefactor is large. Its rate adds the waiting time over any of them that lengthens the wait by a quarter or more in some method. An untested one may still be the slowest. A rate is along that one way, and counts no time in any minimum but the start. A hop's end may fall further. A single hop may be undone, so these aren't the activation energies of diffusion. Climbing-image nudged elastic bands (NEBs) ran towards the likeliest neighbouring minima. A saddle was sought at each hump, and any that converged was relaxed down both sides, until saddles, or NEBs with no hump, joined the two ends, or a few rounds had run. The lowest hops found are given, with each sort of end in turn. Rates are from harmonic transition-state theory with quantum modes and no thermal expansion, times Skodje and Truhlar's tunnelling factor for a parabolic barrier. A prefactor is one saddle's rate divided by exp(−barrier/kT), so it includes the zero-point energy, which the barrier leaves out. Every method's rate has r²SCAN's prefactor, in which any other mode within 15 cm⁻¹ of zero counts as 15. The modes are the whole cell's, at the lower cutoff. Structures and charges are r²SCAN's. In, Ga and Zn count as bonded to O within 2.65, 2.35 and 2.5 Å, and to H within 2.45, 2.2 and 2.25. A bond to O is broken or made if it passes that by 0.15 Å on both sides. Coordinates are in Å from the O, the vacant site, the H or the middle of two H.", "film's_making": "The film is modelled by 7 cubic, periodic and stoichiometric cells of 156 atoms, with no surface and no hydrogen of their own. A learned potential cooled each from a melt, at 30 K/ps from 1,900 to 700 K, at no pressure. Most compositions were cooled more slowly, but those like this one then tend to crystallise. 1 more of this film's cells was dropped for beginning to crystallise. r²SCAN relaxed the cells to zero pressure, though a cube keeps a shear stress of about 1 GPa, and aged them: it put a vacancy (neutral, and +2) or a proton at each O, or a hydride beside each metal atom, relaxed, undid that and relaxed again, and kept any form that was over 0.04 eV lower with no O–O or metal–metal bond. A wider search can still find lower ones. A sputtered or ALD film isn't made so, and its structure may differ.", "known_errors": "At 34 sites r²SCAN's search was repeated with twice the effort and another seed. Of their 50 lowest barriers, 37 stayed within 0.05 eV. The rest moved by a median of 24%, and three several-fold, mostly as the defect began in another form. At the full cutoff and with opposite finite differences, 12 hops' r²SCAN prefactors moved by 0.08 of a decade (root mean square; 20%), but the harmonic approximation itself wasn't tested. Converged again in cells eight times as large, in r²SCAN at the lower cutoff, 61 barriers moved by 0.10 eV (root mean square; 12% of their mean), and most where the defect rearranges the film widely. Nine more had saddles whose filled level lay over r²SCAN's conduction edge or within 0.3 eV of it, and at least four of those ionised. Even with their electrons kept at the defect, the nine fell by 25% on average (17% in HSE06 at those structures), and two by over 75%. At the same structures, 31 r²SCAN barriers differed in VASP by 0.05 eV (root mean square; 6%). Against the RPA at the same structures, 36 barriers of defects with H were on average 12% lower in r²SCAN, and 7 to 8% in HSE06 and DD-PBE0, while HISS's scattered by 12%. For 24 of bare vacancies, the root mean square difference was 5% in HSE06 and DD-PBE0, 10% in r²SCAN and 14% in HISS. ", "lab_check": "We found no measurement of single hops in a film, or of H⁻'s, so only H⁺'s long-range diffusion was tested. For H⁺ in crystalline In₂O₃, HSE06's diffusivity at 450 °C was 6 times the measured one, within our bar of 30 times, but its activation energy was 44% (0.21 eV) too high, which misses our bar of 25%. In amorphous InGaZnO₄, HSE06's diffusivity (a geometric mean of eight cells) was off from four measured ones by a factor of 12 (from the logarithms' root mean square), within the bar of 30, being about 12 times too low at 100 °C and 19 times too high at 400. Its activation energy was 54% (0.44 eV) over the slope through those four, which misses the bar of 25%, and the other methods' were 46 to 68% over. The search was widened after the first comparison, in which HSE06 had a factor of 14 and 61%. The four are from one study, by way of a later paper's figure, of films rich in H whose ratio we took to be 1:1:1, and don't lie on one line: deuterium's slope up to 200 °C is 0.89 eV, and H's from 300 °C is 1.29. In crystalline ZnO, where we set no bar as measured slopes disagree, HSE06's diffusivity at 300 °C was about 85 times two measured ones, which traps may lower. Models of films' anneals and transistors' drift that were built on like calculations have missed their tests against measurements.", "cell": {"atoms": "Ga24 Zn48 O84", "side_Å": 12.45, "film's_density_g/cm³": 5.14}, "site": "cell 2, site 131, an O that was chosen at random, apart from its cell's others", "charges": [{"charge": "+1", "start": {"hydrogen_is": "a hydroxyl", "hydrogen": [{"nearest_O_Å": 1.003, "next_O_Å": 1.7, "between_those_O_Å": 2.69, "nearest_O's_metals": "Ga at 1.88 Å (4 O), Zn at 1.98 Å (4 O), Zn at 2.24 Å (5 O)", "Bader_charge_e": 0.63}]}, "search": "37 relaxations at neighbouring places, 47 NEBs and 62 saddles", "hops": [{"hop": "the proton moves to another O", "saddles_on_the_way": 2, "H_moves_Å": [3.01], "film's_change": {"furthest_move": "Zn by 1.14 Å", "move_over_0.5_Å": "2 Zn and 2 O", "bonds_broken": "3 Zn–O", "bonds_made": "2 Zn–O"}, "saddle": {"its_unstable_mode_moves_most": "H", "hydrogen": [{"nearest_O_Å": 0.961, "next_O_Å": 2.49, "between_those_O_Å": 3.09, "nearest_O's_metals": "Ga at 1.84 Å (4 O), Zn at 1.91 Å (4 O)", "Bader_charge_e": 0.58}], "atoms_within_3.5_Å_of_the_moving_H_xyz": "H 0.00 0.00 0.00; O -0.45 -0.84 0.09; Zn 0.62 2.22 -0.45; Ga 0.49 -2.02 1.15; Zn -2.29 -0.66 -0.40; O -1.05 1.87 -1.27; O 2.23 1.42 0.53; O -1.16 1.07 2.34; O 1.11 -0.43 -2.57; O 1.17 -1.10 2.59; O 1.85 -2.60 0.08; Zn -0.73 -0.54 -3.17; Zn 2.41 0.42 2.31", "imaginary_wavenumber_cm⁻¹": 399}, "end": {"hydrogen_is": "a hydroxyl", "hydrogen": [{"nearest_O_Å": 1.008, "next_O_Å": 1.6, "between_those_O_Å": 2.6, "nearest_O's_metals": "Zn at 1.99 Å (4 O), Zn at 2.04 Å (4 O), Zn at 2.05 Å (4 O)", "Bader_charge_e": 0.62}]}, "end_over_the_start_eV": {"r²SCAN": -0.25, "HSE06": -0.3, "DD-PBE0": -0.29, "HISS": -0.27, "HSE06, relaxed": -0.3}, "barrier_eV": {"r²SCAN": 0.63, "HSE06": 0.62, "DD-PBE0": 0.63, "HISS": 0.65, "HSE06, relaxed": 0.62}, "barrier's_range_across_methods": {"eV": 0.03, "percent_of_their_mean": 5}, "zero-point_change_eV": -0.04, "rates": {"100 °C": {"prefactor_THz": 140.0, "log10_of_the_rate_per_second": {"r²SCAN": 5.6, "HSE06": 5.8, "DD-PBE0": 5.7, "HISS": 5.4, "HSE06, relaxed": 5.8}, "range_in_decades": 0.4, "H's_rate_over_D's": 1.4}, "250 °C": {"prefactor_THz": 150.0, "log10_of_the_rate_per_second": {"r²SCAN": 8.1, "HSE06": 8.2, "DD-PBE0": 8.1, "HISS": 7.9, "HSE06, relaxed": 8.2}, "range_in_decades": 0.3, "H's_rate_over_D's": 1.3}, "400 °C": {"prefactor_THz": 160.0, "log10_of_the_rate_per_second": {"r²SCAN": 9.5, "HSE06": 9.6, "DD-PBE0": 9.5, "HISS": 9.4, "HSE06, relaxed": 9.5}, "range_in_decades": 0.2, "H's_rate_over_D's": 1.3}}}, {"hop": "the proton moves to another O", "saddles_on_the_way": 2, "H_moves_Å": [1.94], "film's_change": {"furthest_move": "Zn by 0.67 Å", "move_over_0.5_Å": "2 Zn", "bonds_broken": "2 Zn–O", "bonds_made": "1 Zn–O"}, "saddle": {"its_unstable_mode_moves_most": "H", "hydrogen": [{"nearest_O_Å": 1.227, "next_O_Å": 1.26, "between_those_O_Å": 2.47, "nearest_O's_metals": "Ga at 1.86 Å (4 O), Zn at 2.03 Å (4 O), Zn at 2.11 Å (5 O)", "Bader_charge_e": 0.61}], "atoms_within_3.5_Å_of_the_moving_H_xyz": "H 0.00 0.00 0.00; O -0.14 -1.14 -0.42; O 0.06 1.03 0.73; Ga 0.94 0.08 2.05; Zn -1.83 1.42 0.53; Zn -1.53 -1.76 0.91; Ga -0.81 -1.30 -2.15; O 2.34 -0.58 1.08; Zn 1.74 -2.04 -0.11; Zn -0.23 1.59 -2.25; O 1.61 1.66 -1.65; O -0.18 -1.31 2.53; O -2.79 -0.30 0.71; O -2.06 1.49 -1.41; Zn 2.90 0.25 -1.44; Zn 0.64 3.05 1.06; O -0.05 -0.12 -3.35; O 2.21 -1.49 -2.07", "imaginary_wavenumber_cm⁻¹": 1014}, "end": {"hydrogen_is": "a hydroxyl", "hydrogen": [{"nearest_O_Å": 0.998, "next_O_Å": 1.82, "between_those_O_Å": 2.78, "nearest_O's_metals": "Ga at 1.89 Å (4 O), Zn at 2.08 Å (4 O), Zn at 2.16 Å (5 O)", "Bader_charge_e": 0.61}]}, "end_over_the_start_eV": {"r²SCAN": 0.62, "HSE06": 0.62, "DD-PBE0": 0.61, "HISS": 0.58, "HSE06, relaxed": 0.62}, "barrier_eV": {"r²SCAN": 0.79, "HSE06": 0.82, "DD-PBE0": 0.83, "HISS": 0.85, "HSE06, relaxed": 0.82}, "barrier's_range_across_methods": {"eV": 0.06, "percent_of_their_mean": 7}, "zero-point_change_eV": -0.11, "rates": {"100 °C": {"prefactor_THz": 450.0, "log10_of_the_rate_per_second": {"r²SCAN": 4.0, "HSE06": 3.6, "DD-PBE0": 3.4, "HISS": 3.2, "HSE06, relaxed": 3.6}, "range_in_decades": 0.8, "H's_rate_over_D's": 3.7}, "250 °C": {"prefactor_THz": 160.0, "log10_of_the_rate_per_second": {"r²SCAN": 6.6, "HSE06": 6.3, "DD-PBE0": 6.2, "HISS": 6.0, "HSE06, relaxed": 6.3}, "range_in_decades": 0.5, "H's_rate_over_D's": 2.6}, "400 °C": {"prefactor_THz": 92.0, "log10_of_the_rate_per_second": {"r²SCAN": 8.0, "HSE06": 7.8, "DD-PBE0": 7.7, "HISS": 7.6, "HSE06, relaxed": 7.8}, "range_in_decades": 0.4, "H's_rate_over_D's": 2.1}}}, {"hop": "the proton moves to another O", "saddles_on_the_way": 2, "H_moves_Å": [2.18], "film's_change": {"furthest_move": "Zn by 0.71 Å", "move_over_0.5_Å": "1 Zn", "bonds_broken": "2 Zn–O", "bonds_made": "1 Zn–O"}, "saddle": {"its_unstable_mode_moves_most": "H", "hydrogen": [{"nearest_O_Å": 1.18, "next_O_Å": 1.29, "between_those_O_Å": 2.42, "nearest_O's_metals": "Ga at 1.84 Å (4 O), Zn at 1.90 Å (4 O), Zn at 2.44 Å (5 O)", "Bader_charge_e": 0.62}], "atoms_within_3.5_Å_of_the_moving_H_xyz": "H 0.00 0.00 0.00; O 0.07 -0.99 0.63; O -0.27 1.23 -0.27; Zn 0.80 1.18 1.48; Zn -1.78 -1.34 0.37; Zn -0.13 -1.10 -2.38; O 1.73 -0.96 -1.86; Zn -2.18 1.57 0.47; O -1.98 -1.17 -1.58; Ga -0.03 1.96 -2.09; Ga 0.94 -2.28 1.62; O -0.51 0.78 2.96; O -3.00 -0.02 1.21; O -0.69 0.61 -3.14; O 2.76 0.87 1.58; Ga 2.68 0.56 -2.08; Zn -2.62 0.54 -2.22; O 1.77 2.16 -2.08", "imaginary_wavenumber_cm⁻¹": 990}, "end": {"hydrogen_is": "a hydroxyl", "hydrogen": [{"nearest_O_Å": 0.974, "next_O_Å": 2.18, "between_those_O_Å": 3.05, "nearest_O's_metals": "Ga at 2.08 Å (4 O), Zn at 2.17 Å (4 O), Zn at 2.20 Å (4 O)", "Bader_charge_e": 0.56}]}, "end_over_the_start_eV": {"r²SCAN": 0.31, "HSE06": 0.28, "DD-PBE0": 0.25, "HISS": 0.18, "HSE06, relaxed": 0.28}, "barrier_eV": {"r²SCAN": 1.08, "HSE06": 1.08, "DD-PBE0": 1.07, "HISS": 1.04, "HSE06, relaxed": 1.08}, "barrier's_range_across_methods": {"eV": 0.04, "percent_of_their_mean": 4}, "zero-point_change_eV": -0.11, "rates": {"100 °C": {"prefactor_THz": 2200.0, "log10_of_the_rate_per_second": {"r²SCAN": 0.7, "HSE06": 0.7, "DD-PBE0": 0.9, "HISS": 1.3, "HSE06, relaxed": 0.7}, "range_in_decades": 0.6, "H's_rate_over_D's": 5.0}, "250 °C": {"prefactor_THz": 690.0, "log10_of_the_rate_per_second": {"r²SCAN": 4.4, "HSE06": 4.4, "DD-PBE0": 4.5, "HISS": 4.8, "HSE06, relaxed": 4.4}, "range_in_decades": 0.4, "H's_rate_over_D's": 3.0}, "400 °C": {"prefactor_THz": 400.0, "log10_of_the_rate_per_second": {"r²SCAN": 6.5, "HSE06": 6.5, "DD-PBE0": 6.6, "HISS": 6.8, "HSE06, relaxed": 6.5}, "range_in_decades": 0.3, "H's_rate_over_D's": 2.3}}}], "notes": ["It also shifts to and from a neighbouring place, over less than 0.2 eV and with too low a barrier back to count as a hop."]}, {"charge": "−1", "start": {"hydrogen_is": "H on metal", "hydrogen": [{"nearest_O_Å": 2.463, "its_metals": "Zn at 1.64 Å (4 O), Zn at 1.79 Å (4 O)", "Bader_charge_e": -0.45}]}, "search": "22 relaxations at neighbouring places, 15 NEBs and 21 saddles", "ionising": "It can give electrons to the conduction band, as it becomes a hydroxyl. In r²SCAN the lowest such way found has its top 1.16 eV over the start. That is only an upper bound, and has no rate, since the band lies well over its true edge at this k-point.", "hops": [{"hop": "H moves among the metals", "saddles_on_the_way": 2, "H_moves_Å": [3.06], "film's_change": {"furthest_move": "Zn by 0.68 Å", "move_over_0.5_Å": "2 Zn and 1 O", "bonds_broken": "2 Zn–O", "bonds_made": "3 Zn–O"}, "saddle": {"its_unstable_mode_moves_most": "H", "hydrogen": [{"nearest_O_Å": 2.254, "its_metals": "Zn at 1.57 Å (3 O)", "Bader_charge_e": -0.43}], "atoms_within_3.5_Å_of_the_moving_H_xyz": "H 0.00 0.00 0.00; Zn 1.25 0.84 -0.46; O -2.06 -0.15 0.90; Ga -0.93 0.89 1.96; Zn -2.14 0.63 -0.93; O 1.52 -0.81 -1.78; Zn -1.38 -1.97 0.74; O -0.37 2.33 0.98; Ga 1.45 -2.29 -0.70; O 0.23 -0.25 2.84; O 2.83 0.68 0.79; O -1.39 -0.07 -2.70; O 0.01 -3.11 0.11; Ga 0.34 -0.63 -3.15; O 1.92 2.11 -1.72; Zn 2.05 0.32 2.63", "imaginary_wavenumber_cm⁻¹": 222}, "end": {"hydrogen_is": "H on metal", "hydrogen": [{"nearest_O_Å": 2.343, "its_metals": "Zn at 1.76 Å (4 O), Ga at 1.92 Å (4 O), Zn at 2.00 Å (4 O)", "Bader_charge_e": -0.5}]}, "end_over_the_start_eV": {"r²SCAN": 0.37, "HSE06": 0.39, "DD-PBE0": 0.43, "HISS": 0.54, "HSE06, relaxed": 0.4}, "barrier_eV": {"r²SCAN": 0.59, "HSE06": 0.6, "DD-PBE0": 0.61, "HISS": 0.65, "HSE06, relaxed": 0.6}, "barrier's_range_across_methods": {"eV": 0.06, "percent_of_their_mean": 10}, "zero-point_change_eV": -0.03, "rates": {"100 °C": {"prefactor_THz": 18.0, "log10_of_the_rate_per_second": {"r²SCAN": 5.2, "HSE06": 5.2, "DD-PBE0": 5.0, "HISS": 4.4, "HSE06, relaxed": 5.1}, "range_in_decades": 0.8, "H's_rate_over_D's": 1.3}, "250 °C": {"prefactor_THz": 17.0, "log10_of_the_rate_per_second": {"r²SCAN": 7.5, "HSE06": 7.5, "DD-PBE0": 7.4, "HISS": 6.9, "HSE06, relaxed": 7.4}, "range_in_decades": 0.6, "H's_rate_over_D's": 1.2}, "400 °C": {"prefactor_THz": 16.0, "log10_of_the_rate_per_second": {"r²SCAN": 8.8, "HSE06": 8.7, "DD-PBE0": 8.7, "HISS": 8.3, "HSE06, relaxed": 8.7}, "range_in_decades": 0.4, "H's_rate_over_D's": 1.2}}}, {"hop": "H moves among the metals", "saddles_on_the_way": 1, "H_moves_Å": [3.47], "film's_change": {"furthest_move": "O by 1.27 Å", "move_over_0.5_Å": "2 O", "bonds_broken": "1 Ga–O and 4 Zn–O", "bonds_made": "2 Zn–O"}, "saddle": {"its_unstable_mode_moves_most": "H", "hydrogen": [{"nearest_O_Å": 2.38, "its_metals": "Ga at 1.86 Å (4 O), Ga at 2.08 Å (4 O)", "Bader_charge_e": -0.5}], "atoms_within_3.5_Å_of_the_moving_H_xyz": "H 0.00 0.00 0.00; Ga -0.40 0.37 1.77; Ga 0.95 0.18 -1.84; O 0.35 -1.48 1.83; O -1.76 1.62 -0.33; Zn 1.38 -2.10 0.25; Zn -0.08 2.63 -0.28; O 2.02 -1.15 -1.29; O 1.43 1.89 -1.24; O 0.32 2.16 1.55; O -0.67 -0.09 -2.68; Ga -2.16 0.58 -1.77; O -2.31 0.06 1.94; Zn -2.20 -2.50 -0.50; O -3.10 -0.92 -1.18; O 3.18 0.46 1.29", "imaginary_wavenumber_cm⁻¹": 152}, "end": {"hydrogen_is": "H on metal", "hydrogen": [{"nearest_O_Å": 2.442, "its_metals": "Ga at 1.54 Å (3 O)", "Bader_charge_e": -0.37}]}, "end_over_the_start_eV": {"r²SCAN": -0.24, "HSE06": -0.3, "DD-PBE0": -0.33, "HISS": -0.45, "HSE06, relaxed": -0.3}, "barrier_eV": {"r²SCAN": 0.87, "HSE06": 0.86, "DD-PBE0": 0.87, "HISS": 0.9, "HSE06, relaxed": 0.86}, "barrier's_range_across_methods": {"eV": 0.04, "percent_of_their_mean": 5}, "zero-point_change_eV": -0.04, "rates": {"100 °C": {"prefactor_THz": 12.0, "log10_of_the_rate_per_second": {"r²SCAN": 1.4, "HSE06": 1.5, "DD-PBE0": 1.4, "HISS": 0.9, "HSE06, relaxed": 1.4}, "range_in_decades": 0.6, "H's_rate_over_D's": 1.4}, "250 °C": {"prefactor_THz": 9.4, "log10_of_the_rate_per_second": {"r²SCAN": 4.6, "HSE06": 4.7, "DD-PBE0": 4.6, "HISS": 4.3, "HSE06, relaxed": 4.7}, "range_in_decades": 0.4, "H's_rate_over_D's": 1.2}, "400 °C": {"prefactor_THz": 8.3, "log10_of_the_rate_per_second": {"r²SCAN": 6.4, "HSE06": 6.5, "DD-PBE0": 6.4, "HISS": 6.2, "HSE06, relaxed": 6.5}, "range_in_decades": 0.3, "H's_rate_over_D's": 1.2}}}]}], "note_on_the_runs": "A run of rough relaxations has up to four, with the time of all and the steps of the longest.", "run_times": ["rough r²SCAN relaxations of a search, in our DFT code, 16 runs (157 atoms): 366 to 1,494 s each on 4 vCPUs (AMD EPYC, Intel Xeon).", "rough r²SCAN bands, with their saddles and descents, in our DFT code, 62 runs (157 atoms): 311 to 8,850 s each on 4 vCPUs (AMD EPYC, Intel Xeon).", "r²SCAN saddle search and single point, in our DFT code, 6 runs (157 atoms): 146 to 536 s each on 8 vCPUs (AMD EPYC, Intel Xeon).", "single points in HSE06, DD-PBE0, HISS, with the search for lower states, in our DFT code, 4 runs (157 atoms): 36 to 48 s each on one H100.", "HSE06 saddle search and single point, in our DFT code, 4 runs (157 atoms): 23 to 33 s each on one H100.", "r²SCAN relaxation and single point, in our DFT code, 5 runs (157 atoms): 215 to 476 s each on 8 vCPUs (Intel Xeon).", "single points in HSE06, DD-PBE0, HISS, with the search for lower states, in our DFT code, 6 runs (157 atoms): 898 to 1,932 s each on 16 vCPUs (AMD EPYC 9755, Intel Xeon 6975P-C, Intel Xeon Platinum 8488C).", "HSE06 relaxation and single point, in our DFT code, 2 runs (157 atoms): 19 to 21 s each on one H100.", "the whole cell's rough r²SCAN force constants, by finite differences, in our DFT code, 7 runs (157 atoms): 148 to 199 s each on one H100.", "HSE06 relaxation and single point, in our DFT code, 3 runs (157 atoms): 323 to 895 s each on 16 vCPUs (AMD EPYC 9R45, Intel Xeon 6975P-C, Intel Xeon Platinum 8488C).", "HSE06 saddle search and single point, in our DFT code (157 atoms): 810 s on 16 vCPUs (Intel Xeon 6975P-C)."]}